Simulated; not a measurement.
{"formula": "Nb2O2F3", "space_group": "C2/c", "property": "a calculation that gave no result", "of": {"calculation": "the phonons' Boltzmann equation", "settings": {"functional": "r2SCAN", "temperature": 300, "grain": 100}}, "method": {"name": "the phonons' Boltzmann equation, for the crystal as relaxed in r²SCAN", "program": "dft"}, "notes": ["The remaining notes are on the crystal's structure and ground state.", "r²SCAN can choose the wrong magnetic order, or give one to a crystal that really has none."], "caution": "The crystal's structure or ground state is in some doubt; see the notes after the results.", "structure": {"cell": {"a": 12.983, "b": 5.188, "c": 5.721, "beta": 110.3}, "sites": [["Nb", "8f", 0.1599, 0.2453, 0.3134], ["O", "8f", 0.2008, 0.0409, 0.6402], ["F", "4e", 0, 0.1087, 0.25], ["F", "8f", 0.103, 0.4501, 0.9707]], "relaxed_in": "r²SCAN", "starting_structure": "a measured one from the Crystallography Open Database"}, "ground_state": {"method": "r²SCAN", "program": "dft", "energy_above_hull_meV_per_atom": 0, "magnetic_order": "antiferromagnetic", "kind_of_order_is_decided_in_this_method": false}, "notes_on_the_results": {"notes": ["The conductivity isn't settled, since in 2 of the first 2 pairs of displaced supercells the electrons settled with other magnetic moments than the crystal's at rest.", "The remaining notes are on the crystal's structure and ground state.", "The magnetic order is undecided, since the lowest states are too close to rank with confidence.", "The gap depends on the order: in r²SCAN and on the same k-points, another state, with a net moment of 1.0 μB per formula unit, has a gap that is 0.07 eV narrower.", "In r²SCAN, a gap as narrow as this crystal's is often half the real one, or less."]}, "run_times": {"this_calculation": ["Drawing of randomly displaced supercells: 2 s on 4 vCPUs (Intel Xeon).", "r²SCAN single point, 4 runs (spin-polarised): from 80 s (84 atoms, 16 k-points) to 3.9 min (140 atoms, 10 k-points) on 16 vCPUs (AMD EPYC), summing to 9.2 min.", "Together these used 2.5 vCPU-hours."]}}